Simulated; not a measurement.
{"formula": "Sr3PdP4", "space_group": "Immm", "property": "band gap", "method": {"name": "HSE06, without phonons or spin–orbit coupling", "program": "dft", "known_error": "In our tests HSE06 closed several narrow gaps, of up to 0.3 eV, and an optical one of 0.75 eV. A zero can also be false where the real crystal has a lower symmetry."}, "structure": {"cell": {"a": 4.677, "b": 5.513, "c": 15.255}, "sites": [["Sr", "2a", 0, 0, 0], ["Sr", "4j", 0.5, 0, 0.31], ["Pd", "2c", 0.5, 0.5, 0], ["P", "8l", 0, 0.2967, 0.382]], "relaxed_in": "r²SCAN", "starting_structure": "a calculated one from the Alexandria database"}, "values": {"band_gap_eV": 0.0}, "ground_state": {"method": "r²SCAN", "program": "dft", "energy_above_hull_meV_per_atom": 38, "band_gap_eV": 0.0, "magnetic_order": "none"}, "notes_on_the_results": {"notes": ["The valence and conduction bands overlap, by at least 0.06 eV."]}, "run_times": {"this_property": ["HSE06 single point with band energies (8 atoms, 72 k-points, bands at 10 k-points): 17 s on 16 vCPUs (AMD EPYC)."]}}